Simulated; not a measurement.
{"property": "XPS core-level shifts at a defect", "host": "α-quartz SiO₂", "formula": "SiO2", "space_group": "P3_221", "defect": "a vacancy of O next to a vacancy of O", "symbol": "v_O–v_O(+2)", "charge": 2, "series": ["Core-level shifts of the host's atoms around native defects in α-quartz SiO₂"], "method": "Every value is calculated by DFT, and not measured, in the plane-wave PAW program VASP 6.6.1. The cell has 144 sites, on a lattice from r²SCAN in our DFT code, with one mean-value k-point, a cutoff of 410 eV and the PAW files O and Si_GW. The start is the lowest state of this charge in an earlier search of many sites, shapes and spins, in r²SCAN and HSE06. Its relaxation is in the meta-GGA r²SCAN, as a closed shell. That state's bonds, charges and core levels are used to choose at most three atoms, within 5.5 Å of the defect. On that structure, r²SCAN, the screened hybrid HSE06 and the GGA PBEsol give each one's binding energy as the difference of two total energies (ΔSCF), without and with a whole core hole. Its electron leaves the cell, the valence electrons relax, and the atoms and the other core electrons are held. The hole has no spin, and there is no spin–orbit coupling. Such an energy holds a constant of the PAW file, so only its shift is given, from a reference in the same supercell. Our own code aligns each cell with the perfect one by its far atoms' core levels, and takes out the potential of a charged defect's images, as Kumagai and Oba's point charges (Phys. Rev. B 89, 195205) in the crystal's calculated static permittivity. Bader charges are from critic2, with the smooth valence density summed in the whole density's basins, so they can differ from all-electron ones. The warm-ups start from neutral atoms' density, which in a charged cell draws a harmless warning from VASP's mixer (BRMIX).", "definitions": "A positive shift is to a higher binding energy. It's that between two peaks of one sample, with one Fermi level, in the limit of few defects. A defect that moves the Fermi level also moves all the peaks together, which isn't counted. A charged defect's own potential is counted, with no screening by free carriers or by a nearby defect of the other sign. The initial-state part is from the Kohn–Sham core level in the ground state, and the screening part is the rest, which is negative where the electrons screen the hole better than at the reference. The final state is the one that an SCF with a closed shell reached, and there are no satellites, widths or intensities. Few atoms lie beside a dilute defect, so a shift doesn't show that its peak could be seen. A small v is a vacancy.", "lab_check": "This method missed its lab check, whose mark was a mean miss of 25%. On 36 shifts of a host's atom with one or two known bonds changed, r²SCAN's mean miss was 0.63 eV, or 56% of the measured shifts' mean size (59% in HSE06 and 52% in PBEsol). Of the 34 that were measured at 0.3 eV or more, it gave 33 the right sign and 1 almost no shift, but it gave the smaller shift of Si–H in silicon the wrong sign. All are lines of O, C, Si, Ge or As, so no metal's line was checked, and none was measured at a lone defect in a bulk crystal. They are of the same bond at a surface, at an interface or in a film, where its strain, screening and charge differ. Our shift was too large in 13 of the 14 where our defect was charged (mostly O–H), and too small in 15 of the 22 where it was neutral. On 6 shifts between two forms of a guest, mostly in heavily doped or implanted samples, r²SCAN's mean miss was 2.55 eV (89%), with every sign right. Most of that miss is from two shifts in SiO₂ between forms of opposite charge, which it made about 2.5 times too large.", "known_error": "In our tests in r²SCAN, a cell about twice as large moved 35 shifts at 16 charged defects by a mean 0.02 eV (1.5% of their mean size) and at most 0.08, and 12 shifts at 6 neutral ones by a mean 0.04 eV (6%) and at most 0.15, at a deep defect in silicon. A cutoff of 600 eV with harder PAW files for the light elements moved 20 shifts by a mean 0.01 eV (0.7%). Like atoms' core levels in the perfect cells differ by up to 0.04 eV, and mostly by under 0.01, so a shift of under 0.1 eV means little. Searching 61 defects again, with three times the random moves, found a lower state at 7 of their 183 stable charges (4%).", "notes": ["In r²SCAN the core levels of the atoms far from v_O–v_O(+2) scatter by 0.17 eV, so its alignment is less sure, and any error in that moves all its shifts alike.", "Any electrons in the empty site are counted in its neighbours' Bader charges, and can be shared out unevenly among like atoms, so only their sum is reliable.", "In our tests on a few gas molecules, the frozen core of this PAW file for Si made Si 2p shifts about 10% larger than all-electron ΔSCF's in PySCF with bonds to F or Cl, and about 20% with bonds to O."], "lines": [{"line": "Si 2p", "atom": "Si2", "which": "the Si whose bonds the defect changes most, or one of several such, which is on or near a site of its own, 1.3 Å from the nearest part of the defect", "neighbours_in_r²SCAN": "2 O at 1.57 to 1.59 Å and 1 Si at 2.41 Å", "Bader_charge_in_r²SCAN_e": 1.81, "against": "the line of Si in the perfect crystal", "note": "With the hole the lowest empty level lies only 0.16 eV in PBEsol above the highest filled one, at this k-point. So some charge may have fallen towards that hole, or another final state may lie close by, and this shift is less sure.", "shift_eV": {"r²SCAN": 1.98, "HSE06": 2.19, "PBEsol": 2.02}, "agreement_between_methods": "The three methods agree on the sign. They span 0.21 eV, or 10% of their mean size.", "parts_in_r²SCAN_eV": {"initial_state": 2.48, "screening": -0.5}, "alignment_and_images_included_in_r²SCAN_eV": 1.26, "reference_sites_in_r²SCAN": [{"neighbours": "4 O at 1.61 to 1.62 Å", "Bader_charge_e": 3.23}]}, {"line": "O 1s", "atom": "O7", "which": "the O whose bonds the defect changes most, or one of several such, which is on or near a site of its own, 1.8 Å from the nearest part of the defect", "neighbours_in_r²SCAN": "3 Si at 1.77 to 1.81 Å", "Bader_charge_in_r²SCAN_e": -1.65, "against": "the line of O in the perfect crystal", "shift_eV": {"r²SCAN": 3.52, "HSE06": 3.56, "PBEsol": 3.42}, "agreement_between_methods": "The three methods agree on the sign. They span 0.14 eV, or 4% of their mean size.", "parts_in_r²SCAN_eV": {"initial_state": 3.89, "screening": -0.37}, "alignment_and_images_included_in_r²SCAN_eV": 1.19, "reference_sites_in_r²SCAN": [{"neighbours": "2 Si at 1.61 to 1.62 Å", "Bader_charge_e": -1.62}]}], "structure_in_r²SCAN": {"shape": "One Si lies between the sites, with 4 O at 1.58 to 1.81 Å. A 2-fold site of O is empty, 3.00 Å from the Si. A 2-fold site of O is empty, 5.57 Å from the Si. A 4-fold site of Si is empty, 1.38 Å from the Si. Of the host's other atoms, these have drawn together: Si–Si from 3.06 to 2.41 Å.", "largest_force_eV_per_Å": 0.03, "triplet_above_the_closed_shell_at_this_structure_and_k_point_eV": 4.2, "nearest_and_most_shifted_atoms": {"columns": "atom, x, y and z (Å from the defect's middle), Bader charge (e), and initial-state shift (eV; O 1s and Si 2p) from its own site in the perfect crystal, or for one of the defect's own atoms from its reference", "rows": ["Si1 -1.599 1.051 -1.584 +3.21 +2.34", "Si2 1.107 -2.106 1.618 +1.81 +2.48", "O3 -1.977 1.688 -0.186 -1.61 +1.87", "O4 -1.997 -0.479 -1.684 -1.60 +1.79", "O5 -0.069 1.253 -2.008 -1.60 +1.91", "Si6 3.084 -2.067 2.992 +2.97 +1.82", "O7 -2.514 2.028 -2.804 -1.65 +3.89", "O8 0.994 -2.563 0.099 -1.58 +2.51", "O9 4.384 -2.229 2.090 -1.61 +1.64", "O10 3.128 -0.767 3.919 -1.61 +1.65", "O11 -0.275 -1.904 2.327 -1.59 +2.56", "Si12 0.741 2.556 -2.565 +3.23 +1.50", "O13 2.761 -3.402 3.836 -1.60 +1.78", "O14 -4.618 1.038 -1.719 -1.61 +1.62", "Si15 -4.193 2.419 -2.394 +3.22 +2.17", "Si16 -1.811 -1.811 -2.620 +3.23 +1.33", "Si17 -1.697 2.663 -4.236 +3.21 +2.16"]}, "primitive_cell_Å": ["4.9192 0.0000 0.0000", "-2.4596 4.2602 0.0000", "0.0000 0.0000 5.4160"], "supercell_matrix": [[-2, 1, 0], [-2, -3, 0], [2, 1, 2]], "nearest_image_Å": 13}, "run_times": ["r²SCAN relaxation in VASP, with core levels and a triplet's single point (142 atoms): 727 s on 16 vCPUs (AMD EPYC).", "r²SCAN relaxation of the perfect cell in VASP, with core levels and Bader charges (144 atoms): 271 s on 16 vCPUs (Intel Xeon).", "r²SCAN single point in VASP, and its Bader charges in critic2, 2 runs (142 to 144 atoms): 191 to 311 s each on 16 vCPUs (AMD EPYC).", "r²SCAN single points without a core hole and with each, in VASP, from a semilocal warm-up, 3 runs (142 to 144 atoms): 248 to 361 s each on 16 vCPUs (AMD EPYC, Intel Xeon).", "HSE06 single point without a core hole, in VASP, from a semilocal warm-up, 2 runs (142 to 144 atoms): 558 to 608 s each on 16 vCPUs (AMD EPYC).", "HSE06 single point with a core hole, in VASP, from a semilocal warm-up, 4 runs (142 to 144 atoms): 717 to 1,044 s each on 16 vCPUs (AMD EPYC, Intel Xeon).", "PBEsol single points without a core hole and with each, in VASP, from a semilocal warm-up, 3 runs (142 to 144 atoms): 152 to 296 s each on 16 vCPUs (AMD EPYC).", "PBEsol single point without a core hole, in VASP, from a semilocal warm-up (144 atoms): 74 s on 16 vCPUs (Intel Xeon)."]}